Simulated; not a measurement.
{"formula": "Na3InAs2", "space_group": "P2_1/c", "property": "refractive index and optical absorption", "method": {"name": "r²SCAN by independent particles, moved to HSE06's gap, without excitons, local fields, phonons or spin–orbit coupling", "program": "dft", "known_error": "In our tests on 54 crystals with direct gaps over 1.2 eV, it missed the refractive index measured below the gap by 3% on average, while Abbe numbers were about a quarter too high, and absorption near the edge was often only half the measured."}, "caution": "Some of these results are doubtful; see the notes after them.", "values": {"refractive_index_at_long_wavelengths": 3.1, "electronic_permittivity": 9.6, "refractive_index_at_589_nm": 3.72, "refractive_index_at_589_nm_by_polarisation": {"at 35° from c": 3.61, "along b": 3.66, "at 32° from a": 3.89}, "birefringence_at_long_wavelengths": 0.11, "birefringence_at_589_nm": 0.282, "abbe_number": null, "onset_of_direct_absorption_at_1_per_μm_eV": 0.97, "onset_above_band_gap_eV": 0.14, "onset_of_direct_absorption_at_10_per_μm_eV": 1.88, "direct_absorption_at_589_nm_per_μm": 16, "efficiency_of_an_ideal_solar_cell_0.5_μm_thick_by_direct_absorption_percent": 24.7}, "structure": {"cell": {"a": 9.678, "b": 7.517, "c": 15.691, "beta": 92.76}, "sites": [["Na", "4e", 0.0604, 0.0108, 0.3944], ["Na", "4e", 0.1171, 0.1524, 0.046], ["Na", "4e", 0.1783, 0.51, 0.3616], ["Na", "4e", 0.3123, 0.0303, 0.6485], ["Na", "4e", 0.373, 0.1519, 0.2966], ["Na", "4e", 0.4337, 0.5258, 0.6058], ["In", "4e", 0.1374, 0.6516, 0.7089], ["In", "4e", 0.3748, 0.6403, 0.9579], ["As", "4e", 0.093, 0.2117, 0.2255], ["As", "4e", 0.1513, 0.7372, 0.5397], ["As", "4e", 0.3722, 0.2215, 0.4767], ["As", "4e", 0.3776, 0.7406, 0.792]], "relaxed_in": "r²SCAN", "starting_structure": "a measured one from the Crystallography Open Database"}, "ground_state": {"method": "r²SCAN", "program": "dft", "energy_above_hull_meV_per_atom": 0, "magnetic_order": "none"}, "notes_on_the_results": {"notes": ["Every transition is moved up by 0.15 eV, which makes the least direct gap 0.84 eV, as in HSE06. That is also its band gap.", "The transition across r²SCAN's least direct gap, at Γ, is allowed: its Kane energy 2|p|²/m is 2.46 eV, as a mean over polarisations. Another strong transition lies only 0.10 eV higher, and isn't counted.", "Some polarisation reaches 1 per μm at 0.88 eV, and at 1.15 eV all of them do, a spread of 0.28 eV. The first polarisation lies along b and the last at 15° from a, 90° apart.", "Up to 8 eV, the mean ε₂, smoothed by 0.1 eV, has a peak of 12 at 3.6 eV.", "Light of 589 nm lies above the direct gap, so the index there is the real part of a complex one, which we haven't tested and which can change fast with the wavelength. The mean index doesn't rise from 656 nm to 486, where it is 3.65 and 3.49, so it has no Abbe number.", "Sunlight (AM1.5G) offers 52.6 mA/cm² above the band gap of 0.84 eV, of which a film 500 nm thick on a mirror, with no reflection at its front, absorbs 48.8. With only the radiative loss of a perfect absorber with that gap, a film's efficiency would be 24.7%.", "Spin–orbit coupling, which is left out, narrows the band gap by 0.06 eV, and may move the onsets by as much.", "The onsets share the error of HSE06's gap. In our tests on 27 semiconductors to which it gave under 1 eV, HSE06 missed the measured gap by 0.2 eV on average.", "The remaining notes are on the crystal's structure and ground state.", "Learned potentials relaxed some other structures of this formula and put them higher, and DFT didn't calculate them, so one may still be lower.", "At its size, the gap in r²SCAN is typically 20 to 40% too narrow, by our tests, and can be under half the real one."]}, "run_times": {"this_property": ["HSE06 single point with band energies (48 atoms, 4 k-points, bands at 5 k-points): 42 s on 32 vCPUs (AMD EPYC).", "r²SCAN single point with independent-particle optics (48 atoms, 36 k-points, 18-point k-mesh for the optics, 489 bands, k·p interpolation between the k-points): 3.5 min on 16 vCPUs (Intel Xeon).", "r²SCAN single point with independent-particle optics (48 atoms, 36 k-points, 1 k-point for the optics, 70 empty bands): 2.1 min on 16 vCPUs (Intel Xeon).", "Together these used 1.9 vCPU-hours."]}}